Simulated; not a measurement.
{"formula": "BaBi2Nb2O9", "space_group": "Cmc2_1", "property": "band gap", "method": {"name": "HSE06, without phonons or spin–orbit coupling, but for the values that name the coupling", "program": "dft", "known_error": "In our tests on 25 oxides of early transition metals to which it gave 2 to 4 eV, HSE06 missed the measured gap, mostly an edge of absorption, by 0.4 eV on average, and was usually too wide."}, "notes": ["The change that spin–orbit coupling makes to the gap is from HSE06 made self-consistent with it.", "Coordinates of k are in the reciprocal axes of the conventional cell."], "values": {"band_gap_eV": 3.63, "gap_type": "indirect", "valence_top_at": "zone-boundary point k = (0.5, 0.5, 0.5)", "conduction_bottom_at": "Γ", "least_direct_gap_eV": 3.67, "least_direct_gap_at": "Γ", "band_gap_with_spin_orbit_eV": 3.63, "gap_type_with_spin_orbit": "indirect, but nearly direct", "least_direct_gap_with_spin_orbit_eV": 3.66}, "measured": ["Measured on BaNb2Bi2O9 (I4/mmm): band gap 3.2 eV (powder, UV-visible absorption).", "Measured on BaBi2Nb2O9 (tetragonal, I4/mmm): band gap 3.3 eV."], "structure": {"cell": {"a": 25.064, "b": 5.643, "c": 5.69}, "sites": [["Ba", "4a", 0, 0.2496, 0], ["Bi", "8b", 0.2008, 0.2566, 0.1121], ["Nb", "8b", 0.0857, 0.2504, 0.5134], ["O", "4a", 0, 0.2464, 0.4849], ["O", "8b", 0.0783, 0.4992, 0.7362], ["O", "8b", 0.0802, 0.0008, 0.2351], ["O", "8b", 0.1596, 0.2608, 0.4707], ["O", "8b", 0.2498, 0.0048, 0.2986]], "relaxed_in": "r²SCAN", "starting_structure": "a calculated one from the Alexandria database"}, "ground_state": {"method": "r²SCAN", "program": "dft", "energy_above_hull_meV_per_atom": 0, "band_gap_eV": 2.71, "band_gap_with_spin_orbit_eV": 2.71, "magnetic_order": "none"}, "run_times": {"this_property": ["HSE06 single point with band energies, 2 runs (28 atoms): 21 s (15 k-points, bands at 1 k-point) and 56 s (36 k-points, bands at 4 k-points) on 16 vCPUs (AMD EPYC).", "HSE06+SOC single point with band energies (28 atoms, 15 k-points, bands at 1 k-point): 1.7 min on 32 vCPUs (AMD EPYC).", "Together these used 74 vCPU-minutes."]}}